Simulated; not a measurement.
{"formula": "Rb2CuVS4", "space_group": "Fddd", "property": "relaxed structure and ground state", "method": {"name": "PBE", "program": "dft", "in_general": "The crystal is relaxed with density functional theory in a plane-wave PAW code, using PBE, a GGA functional, with spin. DFT starts from a learned potential's guess (PET-MAD or PET-OMat) where that lies near the starting structure, and from the starting structure too where the guess goes far. A few collinear magnetic orders are tried wherever a moment survives, and the relaxation keeps the starting symmetry unless such an order lowers it. All this is at 0 K, for perfectly ordered crystals, without zero-point energy, spin–orbit coupling, a Hubbard U or long-range dispersion forces."}, "structure": {"origin_choice": 2, "cell": {"a": 5.453, "b": 13.671, "c": 24.019}, "sites": [["Rb", "16g", 0.125, 0.125, 0.4475], ["Cu", "8a", 0.125, 0.125, 0.125], ["V", "8b", 0.125, 0.125, 0.625], ["S", "32h", 0.1059, 0.2824, 0.9271]], "relaxed_in": "PBE", "starting_structure": "a measured one from the Crystallography Open Database", "before_relaxation": {"space_group": "Fddd", "origin_choice": 2, "cell": {"a": 5.448, "b": 13.31, "c": 23.431}, "sites": [["Rb", "16g", 0.125, 0.125, 0.4469], ["Cu", "8a", 0.125, 0.125, 0.125], ["V", "8b", 0.125, 0.125, 0.625], ["S", "32h", 0.105, 0.2802, 0.9284]]}}, "values": {"volume_Å3_per_atom": 27.98, "density_g_per_cm3": 3.07, "formation_energy_eV_per_atom": -1.051, "band_gap_eV": 1.24, "least_direct_gap_eV": 1.52, "magnetic_order": "none"}, "measured": ["Measured at 293 K: a = 5.448 Å, b = 13.310 Å and c = 23.431 Å (Rumpf et al., European Journal of Solid State and Inorganic Chemistry 34, 1187, 1997; COD 4030899). The relaxed volume is 5.4% larger. In the measured cell, the relaxed fractional coordinates put every atom within 0.05 Å of its measured place."], "notes_on_the_results": {"notes": ["Relaxed Rb₂CuVS₄: space group Fddd, 16 atoms in the primitive cell, 27.98 Å³ per atom, 3.07 g/cm³", "Neighbours: Rb has 8 S at 3.43 to 3.69 Å. Cu has 4 S at 2.31 Å and 2 V at 2.73 Å [CuS₄ tetrahedron, angles 101 to 114°]. V has 4 S at 2.18 Å and 2 Cu at 2.73 Å [VS₄ tetrahedron]. S has 1 V at 2.18 Å, 1 Cu at 2.31 Å (V–S–Cu 75°) and 4 Rb at 3.43 to 3.69 Å.", "Formation energy: −1.051 eV per atom, from bcc Rb (space group Im-3m), fcc Cu (space group Fm-3m), bcc V (space group Im-3m) and orthorhombic S₈ (space group Fddd).", "Magnetism: no moments survive from a start with parallel spins.", "Band gap (PBE): 1.24 eV, indirect, from a point near k = (0.49, 0, 0) to Γ. The least direct gap is 1.52 eV, at a point near k = (0.44, 0, 0). Here k is in the reciprocal axes of the conventional cell."]}, "run_times": {"this_calculation": ["PBE single point, 2 runs (16 atoms): 9 s (20 k-points, spin-polarised) and 11 s (80 k-points) on 4 vCPUs (AMD EPYC).", "PBE relaxation (16 atoms, 20 k-points, 5 steps): 11 s on 4 vCPUs (AMD EPYC).", "PBE single point with band energies (16 atoms, 20 k-points, bands at 64 k-points): 13 s on 16 vCPUs (Intel Xeon).", "PBE single point with band energies, 2 runs (16 atoms, 20 k-points): 9 s (bands at 22 k-points) and 11 s (bands at 21 k-points) on 4 vCPUs (AMD EPYC).", "Together these used 6.9 vCPU-minutes."]}}